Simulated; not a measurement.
{"formula": "Hf4Ru7Si6", "space_group": "Im-3m", "property": "orbital make-up of the electronic states", "method": {"name": "r²SCAN, with Löwdin's projections of the states", "program": "our DFT code", "known_error": "In our tests on 61 crystals, our DFT code and VASP agreed within 0.05 eV on a centre and 1 point on a share nine times in ten, but another choice of orbitals often changes a share by 10 to 60% of itself, and typically moves a centre by 0.1 eV, or by 0.3 for an early metal's d and 0.7 for a metal's p."}, "notes": ["Our DFT code projects the states on free atoms' orbitals, made orthogonal by Löwdin's method, and our own script averages over energy, so counts and shares are approximate.", "A shell's centre is the mean energy of the middle 80% of its filled states, over all its element's atoms, and its marks are the means around their 10% and 90% points. Its count includes its share of the bonds, so a formally empty shell has one too.", "Energies are from the Fermi level, and states are counted down to −12 eV, or −17 for Hf 5d and Si 3p. A shell may have gaps between its marks, so its centre is a mean and needn't be a level. Weight in a distant band can pull a mark far out, and the centre too.", "Densities of states are of both spins, and are converged to about 5%, except beside narrow peaks and in dips. Those at the Fermi level are averaged over about 0.1 eV, so beside a steep edge they take in its tail.", "The rest of the states lies in shells that aren't named, such as most elements' outer s, or in no orbital, as between the atoms. Most metals' empty p shells aren't projected on, so their neighbours' counts and shares take in part of that weight.", "These states are calculated without spin–orbit coupling, which would split Hf 5d."], "structure": {"cell": {"a": 7.991}, "sites": [["Hf", "8c", 0.25, 0.25, 0.25], ["Ru", "2a", 0, 0, 0], ["Ru", "12d", 0.25, 0, 0.5], ["Si", "12e", 0.3115, 0, 0]], "relaxed_in": "r²SCAN", "starting_structure": "a calculated one from the Alexandria database"}, "values": {"filled_shells": {"Hf 5d": {"electrons_per_atom": 2.9, "centre_eV": -3.08, "lower_mark_eV": -7.0, "upper_mark_eV": -0.7}, "Ru 4d": {"electrons_per_atom": 7.4, "centre_eV": -2.75, "lower_mark_eV": -5.4, "upper_mark_eV": -0.7}, "Si 3p": {"electrons_per_atom": 2.9, "centre_eV": -3.64, "lower_mark_eV": -6.3, "upper_mark_eV": -0.9}}, "states_at_the_fermi_level_per_eV_per_atom": 0.38, "mean_states_per_eV_per_atom_in_ranges_from_the_fermi_level": {"−1.5 to 0 eV": 0.74, "−0.3 to 0 eV": 0.52, "0 to 0.3 eV": 0.59, "0 to 1.5 eV": 0.31}, "shares_at_the_fermi_level_percent": {"Ru 4d": 53, "Si 3p": 22, "Hf 5d": 14, "the rest": 11}, "states_at_the_fermi_level_per_eV_per_atom_of_its_element": {"Hf 5d": 0.22, "Ru 4d": 0.49, "Si 3p": 0.24}}, "ground_state": {"method": "r²SCAN", "program": "our DFT code", "energy_above_hull_meV_per_atom": 65, "magnetic_order": "none"}, "notes_on_the_results": {"notes": ["Within 1.5 eV of the Fermi level the density of states, per eV and atom and averaged over about 0.1 eV, is highest (0.95) at −1.05 eV. Within 1.5 eV of the Fermi level it is lowest (0.030) at +0.75 eV."]}, "run_times": {"this_property": ["Our DFT code, r²SCAN single point with density of states (17 atoms, 7×7×7 k-mesh, 12×12×12 k-mesh for the density of states): 29 s on 16 vCPUs (Intel Xeon)."]}}